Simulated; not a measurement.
{"formula": "ZrOS", "space_group": "P4/nmm", "property": "relaxed structure and formation energy", "method": {"name": "r²SCAN", "program": "dft", "known_error": "On oxides and halides in our tests, it missed measured formation enthalpies by 0.07 eV per atom and volumes by 1% on average. Its competing phases and elements may have used any of our builds. Put on one zero, their energies agreed within 0.13 meV per atom in nine of ten, but about one magnetic run in fifty ended in another state."}, "notes": ["A learned potential took the relaxation's first steps, and DFT finished it. No distortion of lower symmetry was looked for, except any that an order of spins or orbitals brings, so the crystal may be unstable against one.", "The hull is built from a list of measured and predicted phases of these elements, in the same method. Most of those were relaxed by a learned potential and then loosely by DFT, which in a few left the potential's cell as it was.", "In our tests the cohesive energies of 22 transition metals missed by 0.4 eV per atom on average, and a compound carries its elements' errors in proportion.", "The formation energy is relative to ω-Zr (lower in r²SCAN than its usual form), O₂ molecules and orthorhombic S₈.", "A real form can lie above another if it is made at high pressure or temperature. DFT can also misrank two forms, as r²SCAN puts rutile above anatase, and hcp Co above bcc.", "The gap in r²SCAN is typically 20 to 30% too narrow, by our tests."], "values": {"formation_energy_eV_per_atom": -2.769, "energy_above_hull_meV_per_atom": 29, "cohesive_energy_eV_per_atom": 6.6, "band_gap_eV": 1.19, "gap_is_direct": true, "least_direct_gap_eV": 1.19, "density_g_per_cm3": 5.6, "volume_Å3_per_atom": 13.78, "magnetic_order": "none", "dimensions_of_bonding": 3, "is_polar": false, "nearest_neighbours_Å": {"Zr–O": 2.19, "Zr–S": 2.76}, "neighbours": {"Zr": "4 O at 2.19 Å and 5 S (1 at 2.76 and 4 at 2.78 Å) [1 more S at 3.62 Å]", "O": "4 Zr at 2.19 Å", "S": "5 Zr (1 at 2.76 and 4 at 2.78 Å)"}, "shortest_distances_of_other_pairs_Å": {"Zr–Zr": 3.57}, "lowest_mixture_of_other_formulas": [{"formula": "ZrO2", "space_group": "P2_1/c", "share_of_atoms": 0.5, "formation_energy_eV_per_atom": -3.742, "structure_is_from": "the Materials Project"}, {"formula": "ZrS2", "space_group": "P-3m1", "share_of_atoms": 0.5, "formation_energy_eV_per_atom": -1.793, "structure_is_from": "the Materials Project"}], "energy_above_that_mixture_meV_per_atom": -1}, "measured": ["Measured on ZrOS (phase not stated): density 4.87 g/cm³.", "Measured on ZrSO (P213): volume 15.40 Å³/atom (diffraction)."], "structure": {"origin_choice": 2, "cell": {"a": 3.601, "c": 6.377}, "sites": [["Zr", "2c", 0.25, 0.25, 0.1958], ["O", "2a", 0.75, 0.25, 0], ["S", "2c", 0.25, 0.25, 0.6288]], "relaxed_in": "r²SCAN", "before_relaxation": {"source": "a calculated one from the Materials Project", "space_group": "P4/nmm", "origin_choice": 2, "cell": {"a": 3.597, "c": 6.367}, "sites": [["Zr", "2c", 0.25, 0.25, 0.1964], ["O", "2a", 0.75, 0.25, 0], ["S", "2c", 0.25, 0.25, 0.6285]]}}, "notes_on_the_results": {"notes": ["Through its 4 O and 5 S, Zr shares faces with 4 Zr, edges with 8 Zr, and corners with 4 Zr.", "The crystal lies 29 meV per atom above another structure of this formula, a measured one (COD 9009070) in space group P2_13. That structure has a formation energy of −2.798 eV per atom and 15.6 Å³ per atom, and is listed with 12 atoms in its primitive cell. On its own mesh of k-points, that structure's gap is 2.8 eV in r²SCAN.", "The relaxed crystal is itself among the listed phases, one from the Materials Project, and the Materials Project or the COD lists a sample in its space group.", "No moments survive from a start with parallel spins.", "The band gap is direct, at Γ."]}, "run_times": {"relaxation_and_ground_state": ["r²SCAN single point, 2 runs (6 atoms): 4 s (400 k-points) and 8 s (100 k-points, spin-polarised) on 4 vCPUs (AMD EPYC).", "r²SCAN relaxation (6 atoms, 100 k-points, 5 steps): 6 s on 4 vCPUs (AMD EPYC).", "r²SCAN single point with band energies, 2 runs (6 atoms, 100 k-points): 5 s (bands at 3 k-points) and 9 s (bands at 88 k-points) on 4 vCPUs (AMD EPYC).", "Together these used 2.1 vCPU-minutes."]}}